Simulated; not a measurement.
{"formula": "Mg3(PO4)2", "space_group": "P2_1/c", "property": "band gap under pressure", "method": {"name": "r²SCAN, from cells of slightly less and more volume with the shape and atoms relaxed, at 0 K", "program": "dft", "known_error": "In our tests of r²SCAN on nine mostly stiff crystals without moments, the gap's dE/d ln V was on average 1.0 eV from the measured one and its dE/dP 7 meV per GPa, though a soft crystal's error per GPa can be many times that."}, "notes": ["The remaining notes are on the crystal's structure and ground state.", "The gap in r²SCAN is typically 20 to 30% too narrow, by our tests."], "structure": {"cell": {"a": 5.899, "b": 4.735, "c": 10.198, "beta": 90.6}, "sites": [["Mg", "2a", 0, 0, 0], ["Mg", "4e", 0.2614, 0.0121, 0.7228], ["P", "4e", 0.2444, 0.5756, 0.903], ["O", "4e", 0.033, 0.7306, 0.8384], ["O", "4e", 0.2249, 0.2454, 0.3957], ["O", "4e", 0.2437, 0.6876, 0.0445], ["O", "4e", 0.442, 0.6911, 0.8231]], "relaxed_in": "r²SCAN", "starting_structure": "a calculated one from the Materials Project"}, "values": {"gap_slope_with_pressure_meV_per_GPa": 63.0, "gap_slope_with_log_volume_eV": -5.65, "least_direct_gap_slope_with_log_volume_eV": -5.65, "hydrostatic_bulk_modulus_GPa": 89.6}, "measured": ["Measured: bulk modulus 81.6 GPa (chopinite (Mg-sarcopside), Mg3(PO4)2-II, powder, 300 K, synchrotron energy-dispersive XRD)."], "ground_state": {"method": "r²SCAN", "program": "dft", "energy_above_hull_meV_per_atom": 0, "band_gap_eV": 6.17, "magnetic_order": "none"}, "notes_on_the_results": {"notes": ["With 2% less and more volume (steps of 0.02 in ln V), and the shape and atoms relaxed, the pressure changes by +1.86 and −1.72 GPa, which is a bulk modulus of 89.6 GPa. Each 1% of volume changes a by 0.41%, b by 0.26% and c by 0.33%, and the angles too.", "The r²SCAN gap changes by +112 meV when squeezed and by −114 meV when stretched, so dE/d ln V is −5.65 eV and dE/dP is 63.0 meV per GPa.", "The gap stays direct, so the least direct gap has nearly the same slope."]}, "run_times": {"this_property": ["r²SCAN relaxation in a fixed cell, 7 runs (26 atoms, 128 k-points): from 11 s (1 step) to 29 s (5 steps) on 16 vCPUs (AMD EPYC), summing to 2.3 min.", "r²SCAN single point with band energies, 3 runs (26 atoms, 36 k-points): from 8 s (bands at 42 k-points) to 10 s (bands at 26 k-points) on 16 vCPUs (AMD EPYC), summing to 27 s.", "Together these used 44 vCPU-minutes."]}}